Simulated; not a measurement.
{"formula": "ZnTaO3F", "space_group": "P-1", "property": "band gap", "method": {"name": "HSE06, without phonons or spin–orbit coupling, but for the values that name the coupling", "program": "dft"}, "notes": ["HSE06's band edges were sought on its k-mesh, at points where the ground state's bands lie at or near their edges, and where its own levels pointed to a narrower gap. So a place that symmetry doesn't fix is usually taken from those bands, and is only rough.", "The change that spin–orbit coupling makes to the gap is from HSE06 made self-consistent with it.", "Coordinates of k are in the reciprocal axes of the conventional cell."], "values": {"band_gap_eV": 6.01, "gap_type": "indirect", "valence_top_at": "near k = (0.51, 0.39, −0.1)", "conduction_bottom_at": "zone-boundary point k = (0, 0.5, 0.5)", "least_direct_gap_eV": 6.18, "least_direct_gap_at": "zone-boundary point k = (0, 0.5, 0)", "band_gap_with_spin_orbit_eV": 6.0, "least_direct_gap_with_spin_orbit_eV": 6.16}, "structure": {"cell": {"a": 3.788, "b": 6.655, "c": 6.503, "alpha": 69.05, "beta": 88.51, "gamma": 87.3}, "sites": [["Zn", "2i", 0.1253, 0.3488, 0.2076], ["Ta", "2i", 0.2494, 0.1603, 0.7856], ["O", "2i", 0.212, 0.384, 0.9021], ["O", "2i", 0.2431, 0.3097, 0.4955], ["O", "2i", 0.2504, 0.9191, 0.1417], ["F", "2i", 0.2679, 0.8665, 0.739]], "relaxed_in": "r²SCAN", "starting_structure": "a calculated one from the Open Quantum Materials Database"}, "ground_state": {"method": "r²SCAN", "program": "dft", "energy_above_hull_meV_per_atom": 33, "band_gap_eV": 4.74, "band_gap_with_spin_orbit_eV": 4.72, "magnetic_order": "none"}, "notes_on_the_results": {"on_the_method": {"known_error": "In our tests on 35 oxides of early transition metals to which it gave over 4 eV, HSE06's gap was always wider than the measured one, mostly an edge of absorption, by 1.0 eV on average."}}, "run_times": {"this_property": ["HSE06 single point with band energies, 2 runs (12 atoms): 10 s (30 k-points, bands at 2 k-points) and 20 s (45 k-points, bands at 12 k-points) on 16 vCPUs (AMD EPYC).", "HSE06+SOC single point with band energies (12 atoms, 30 k-points, bands at 2 k-points): 72 s on 16 vCPUs (AMD EPYC).", "Together these used 27 vCPU-minutes."]}}